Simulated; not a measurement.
{"formula": "CrTiVO6", "space_group": "P4_2nm", "property": "dielectric response", "method": {"name": "r²SCAN+U (U = 1 eV on Cr, 1.4 eV on Ti and 1 eV on V) finite displacements for the vibrations and the Born charges, by forces and Berry phases, and HSE06 perturbation theory for the electronic permittivity, at 0 K, in its magnetic order", "program": "dft", "known_error": "In our tests of this method on magnetic insulators in which HSE06 gave a value, most of them with a U, the electronic permittivity was typically 5% from the measured one (12 crystals, whose mean errors reached 10%), and the static one typically 7% (15, many measured at room temperature, whose mean errors reached 21%)."}, "notes": ["Perturbation theory here doesn't take r²SCAN with spin, so the electronic permittivity is HSE06's, on the same structure.", "The indices and the reflectance, at normal incidence, hold well below the gap and above the vibrations, and the polarisability is by Clausius and Mossotti's relation. A single permittivity is a mean over directions, and the single index and the reflectance follow from the mean electronic permittivity. The principal indices are listed lowest first, and the birefringence is their spread.", "Tensors have x along a and y in the plane of a and b, and a Born tensor is that of the atom at its site's listed position, with a row for each direction of the field. An element's sites are numbered in the structure's order.", "The listed frequencies are harmonic, at Γ and transverse, with each degenerate set given once, and a negative one is imaginary. Stability away from Γ wasn't calculated.", "The remaining notes are on the crystal's structure and ground state.", "In our tests on oxides, the gap in r²SCAN with a U missed measured ones by 0.5 eV on average, and was about as often too wide as too narrow.", "r²SCAN+U can choose the wrong magnetic order, or give one to a crystal that really has none."], "caution": "Some of these results are doubtful; see the notes after them.", "structure": {"cell": {"a": 4.545, "c": 8.716}, "sites": [["Cr", "2a", 0, 0, 0], ["Ti", "2a", 0, 0, 0.3275], ["V", "2a", 0, 0, 0.6636], ["O", "4c", 0.1932, 0.1932, 0.511], ["O", "4c", 0.1927, 0.1927, 0.8279], ["O", "4c", 0.2019, 0.2019, 0.1706]], "relaxed_in": "r²SCAN+U (U = 1 eV on Cr, 1.4 eV on Ti and 1 eV on V)", "starting_structure": "a calculated one from the Alexandria database"}, "values": {"static_permittivity": null, "electronic_permittivity": 7.39, "ionic_permittivity": null, "refractive_index": 2.72, "principal_refractive_indices": [2.654, 2.654, 2.843], "birefringence": 0.19, "reflectance_below_the_gap": 0.214, "electronic_polarisability_Å3_per_formula_unit": 14.6, "static_permittivity_tensor": null, "electronic_permittivity_tensor": [[7.04, 0, 0], [0, 7.04, 0], [0, 0, 8.09]], "born_charges_e": [{"site": "Cr", "mean": 3.3, "tensor": [[2.85, -0.53, 0], [-0.53, 2.85, 0], [0, 0, 4.19]]}, {"site": "Ti", "mean": 6.67, "tensor": [[6.3, -1.22, 0], [-1.22, 6.3, 0], [0, 0, 7.4]]}, {"site": "V", "mean": 8.11, "tensor": [[7.75, -0.73, 0], [-0.73, 7.75, 0], [0, 0, 8.84]]}, {"site": "O1", "mean": -2.86, "tensor": [[-2.31, -1.08, 0.79], [-1.08, -2.31, 0.79], [0.15, 0.15, -3.97]]}, {"site": "O2", "mean": -3.17, "tensor": [[-2.98, -1.85, -0.72], [-1.85, -2.98, -0.72], [-0.6, -0.6, -3.55]]}, {"site": "O3", "mean": -3.01, "tensor": [[-3.16, -1.97, 0.73], [-1.97, -3.16, 0.73], [0.32, 0.32, -2.7]]}], "infrared_active_frequencies_cm-1": [-149, 154, 196, 231, 260, 296, 327, 340, 385, 394, 397, 406, 429, 484, 513, 516, 533, 544, 567, 599, 689, 771], "permittivity_that_each_adds": null, "other_optical_frequencies_cm-1": [148, 195, 223, 262, 331, 360, 366, 415, 440, 449, 531, 582, 658, 740, 806], "highest_polar_longitudinal_frequency_cm-1": 807}, "ground_state": {"method": "r²SCAN+U", "program": "dft", "energy_above_hull_meV_per_atom": 52, "magnetic_order": "ferromagnetic"}, "notes_on_the_results": {"notes": ["The static permittivity is too unsure to count as a result. A vibration at Γ is imaginary, at 149i cm⁻¹, so in r²SCAN+U the crystal would distort, unless zero-point motion or heat holds it. The ions' response holds only at a minimum. Moving the atoms along the vibration at 149i cm⁻¹ would lower the space group to Cm or Pc, or further, depending on how its components are combined. From the electrons and the real vibrations alone, the static permittivity would be 98.5 in the plane of a and b and 80.7 along c, with a mean of 92.6. That leaves out a polar vibration that came out imaginary or at zero, so a real crystal's value may be far higher for a field along that vibration's dipole.", "The lowest optical vibration's kinetic energy is 49% V and 44% Ti, and the highest one's 93% O.", "Where the gap without exact exchange is narrow or closed, as it is here, HSE06's electronic permittivity can be far off.", "For comparison, the crystal was relaxed again and calculated wholly in PBEsol, with a U of 2.8 eV on Cr and 2.4 eV on V. Its volume there is 0.6% smaller. Its gap on the k-mesh is then 0.70 eV. That gives a mean electronic permittivity of 10.57 and no firm static one, with the lowest vibration at 131i cm⁻¹. That relaxation, and any run in PBEsol with phonons or Berry phases, count in this record's times, but not in its values."]}, "run_times": {"this_property": ["r²SCAN+U finite-difference Γ-point phonons with their ground state (18 atoms, 128 k-points, spin-polarised): 3.3 min on 16 vCPUs (AMD EPYC).", "r²SCAN+U single point with Berry-phase polarisation, 22 runs (18 atoms, 320 k-points, spin-polarised): 21 s to 1.8 min each on 16 vCPUs, summing to 16 min.", "HSE06 single point (18 atoms, 75 k-points, spin-polarised): 72 s on 16 vCPUs (Intel Xeon).", "HSE06 DFPT permittivity and Born charges with their ground state (18 atoms, 75 k-points, further k-points of its own for the field's response, spin-polarised): 9.9 min on 32 vCPUs (Intel Xeon).", "PBEsol+U single point, 3 runs (18 atoms, spin-polarised): from 15 s (75 k-points) to 37 s (256 k-points) on 4 vCPUs, summing to 83 s.", "PBEsol+U relaxation (18 atoms, 100 k-points, spin-polarised, 7 steps): 20 s on 16 vCPUs (AMD EPYC).", "PBEsol+U single point with band energies (18 atoms, 192 k-points, bands at 87 k-points, spin-polarised): 21 s on 16 vCPUs (AMD EPYC).", "PBEsol+U single point with band energies (18 atoms, 192 k-points, bands at 22 k-points, spin-polarised): 40 s on 4 vCPUs (Intel Xeon).", "PBEsol+U DFPT Γ-point phonons, permittivity and Born charges with their ground state (18 atoms, 192 k-points, further k-points of its own for the field's response, spin-polarised): 2.2 min on 16 vCPUs (AMD EPYC).", "Together these used 12 vCPU-hours."]}}